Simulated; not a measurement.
{"formula": "Ba3MgSi2O8", "space_group": "P-3", "property": "Bader charges", "method": {"name": "r²SCAN, with Bader's analysis of the density", "program": "our DFT code", "known_error": "In our tests on over 100 crystals, our DFT code's and VASP's mean charges of an element differed by 0.01 e in the median, and by about 0.3 e at most, in perchlorates, where our DFT code's match a calculation with all the electrons."}, "notes": ["Sites are numbered by element in the order of the structure's list, and are given only where an element's atoms differ by 0.05 e or more.", "A Bader charge is not an oxidation state: in a salt it's usually smaller, and in an alloy it also counts how the atoms share the space.", "Our own script averages the atoms' charges, and gives any maximum of the density on a bond between two like atoms of a non-metal or metalloid to those atoms.", "The remaining notes are on the crystal's structure and ground state.", "The gap in r²SCAN is typically 20 to 30% too narrow, by our tests."], "values": {"mean_charges_e": {"Ba": 1.6, "Mg": 1.78, "Si": 3.29, "O": -1.64}, "charges_of_unlike_sites_e": {"Ba1": 1.64, "Ba2": 1.63, "Ba3": 1.58}, "mean_basin_volumes_Å3": {"Ba": 22.6, "Mg": 4.8, "Si": 2.8, "O": 15.1}}, "structure": {"cell": {"a": 9.727, "c": 7.284}, "sites": [["Ba", "1a", 0, 0, 0], ["Ba", "2d", "1/3", "2/3", 0.0085], ["Ba", "6g", 0.0021, 0.3341, 0.6811], ["Mg", "1b", 0, 0, 0.5], ["Mg", "2d", "1/3", "2/3", 0.5178], ["Si", "6g", 0.0093, 0.3379, 0.2427], ["O", "6g", 0.0013, 0.8254, 0.6756], ["O", "6g", 0.0514, 0.3572, 0.0275], ["O", "6g", 0.1562, 0.6656, 0.701], ["O", "6g", 0.1558, 0.4903, 0.3513]], "relaxed_in": "r²SCAN", "starting_structure": "a calculated one from the Materials Project"}, "ground_state": {"method": "r²SCAN", "program": "our DFT code", "energy_above_hull_meV_per_atom": 3, "magnetic_order": "none"}, "run_times": {"this_property": ["Our DFT code, r²SCAN single point with Bader charges (42 atoms, 80 k-points): 30 s on 16 vCPUs (AMD EPYC)."]}}